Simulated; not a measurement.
{"formula": "Ba2NiRuGa6", "space_group": "R-3m", "property": "plasma frequency and Fermi velocity", "method": {"name": "r²SCAN", "program": "The DFT code and BoltzTraP2 26.3.1", "known_error": "In our tests on 28 metals, its plasma frequencies missed the measured ones by 13% in the median and were mostly too high, most of all in the magnets Fe and FeSn, at 1.7 and 2.6 times the measured."}, "notes": ["BoltzTraP2 interpolated the bands from 288 irreducible k-points. The sums over the Fermi surface are at 300 K, without spin–orbit coupling. The plasma frequency is Drude's, unscreened. All electrons are taken to have one mean free path λ, which isn't calculated. Correlations that make electrons heavier are left out."], "structure": {"cell": {"a": 6.606, "c": 17.031}, "sites": [["Ba", "6c", 0, 0, 0.2825], ["Ni", "3a", 0, 0, 0], ["Ru", "3b", 0, 0, 0.5], ["Ga", "18h", 0.1401, 0.8599, 0.1046]], "relaxed_in": "r²SCAN", "starting_structure": "a calculated one from the Alexandria database"}, "values": {"plasma_frequency_eV": 2.03, "rms_fermi_velocity_1e5_m_per_s": 3.55, "resistivity_times_mean_free_path_1e-16_ohm_m2": 44.0, "lowest_plasma_frequency_eV": 1.72, "highest_plasma_frequency_eV": 2.17, "resistivity_times_mean_free_path_along_best_axis_1e-16_ohm_m2": 37.9, "resistivity_times_mean_free_path_along_worst_axis_1e-16_ohm_m2": 65.4}, "ground_state": {"method": "r²SCAN", "program": "dft", "energy_above_hull_meV_per_atom": 48, "magnetic_order": "none"}, "notes_on_the_results": {"notes": ["The plasma frequency is 2.17 eV in the ab plane and 1.72 along c, with a root mean square of 2.03. On their own k-mesh, these sums have 0.27 states per eV and atom at the Fermi level.", "The resistivity times λ is 37.9 × 10⁻¹⁶ Ω m² in the ab plane and 65.4 along c, with a harmonic mean of 44.0."]}, "run_times": {"this_property": ["r²SCAN single point with band energies (10 atoms, 6×6×6 k-mesh, bands at 44 k-points): 18 s on 4 vCPUs (AMD EPYC).", "r²SCAN single point with band energies, 4 runs (10 atoms, 6×6×6 k-mesh): from 11 s (bands at 111 k-points) to 23 s (bands at 320 k-points) on 16 vCPUs (AMD EPYC), summing to 66 s.", "BoltzTraP2, band interpolation and Boltzmann transport, 3 runs (10 atoms, 4 bands): from 2 s (44 irreducible k-points) to 4 s (288 irreducible k-points) on 4 vCPUs (AMD EPYC), summing to 9 s.", "Together these used 19 vCPU-minutes."]}}